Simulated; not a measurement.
{"film": "amorphous In–Nb oxide (In:Nb = 5:1)", "defect": "one added H", "series": "Added H atoms in amorphous In–Nb oxide (In:Nb = 5:1), from site to site", "method": "Plane-wave PAW DFT in our DFT code, at the one k-point (¼, ¼, ¼) and at the film's own fixed lattice. r²SCAN found the structures, with the middle of a smooth cutoff at 330 eV in the searches and then at 540 eV. HSE06, DD-PBE0 and HISS are single points at those structures, at 510 eV. DD-PBE0 has 1/ε∞ = 0.242 of exact exchange, by the film's calculated ε∞, and HISS is a double range-separated hybrid. An even number of electrons was relaxed without spin, and then tested for a lower magnetic state in r²SCAN, but in the hybrids' single points only at saddles with a narrow gap, and where Nb has about a fifth or more of r²SCAN's highest filled level. \"HSE06, relaxed\" is no single point, but has each structure converged again in HSE06. At each charge DFT relaxed starting structures about the site, and for a full shell that stayed there a learned potential proposed more. The lowest form at the site was taken, which needn't be the lowest in the cell. Where hops were searched, it then settled, step by step, into any lower minimum that it reaches with its electrons kept, either over less than 0.2 eV or, if that minimum is no hop away, by a way no higher than its lowest hop. Values are for the settled form unless they say otherwise. No search was made for single electrons on one or two Nb ions, which r²SCAN may not hold. H was searched throughout one sphere, of radius 3.5 Å about an O, so its forms lie at different places. At +1 it's a hydroxyl. At −1 it was searched as H⁻ on metal, and separately as a hydroxyl beside two electrons that metals trap within 4.2 Å of the H, and a level takes the lower of those in each method unless it says otherwise. That second search mostly began by drawing two metals together as the O between them made way, or by making room for a lone pair on any Sn, Sb or Ge. It had no learned potential, hops or settling, so how fast its form arises is unknown, and charge 0 wasn't started from it. A formation energy has the Fermi level at the conduction edge, counts O from ½O₂ and H from ½H₂ at rest, and has Kumagai and Oba's correction for a charge's images. A level (q/q′) is the Fermi level at which those charges tie. Levels are counted from the same method's conduction edge in the perfect cell, with its atoms at rest, so a negative one is in the gap and a positive one in the band. That edge is at Γ, from a 2×2×2 mesh. Electrons that spread over more than a quarter of the atoms are the band's, and give no value. Atoms' shares and charges, lengths and harmonic wavenumbers are r²SCAN's. A free energy adds the ideal gas and three modes for each atom that comes or goes, and no other change in the film's vibrations or edges. To see whether the glass itself had relaxed, each full shell's form was undone, with any missing O put back in the best of up to 25 holes. A form one hop away wasn't, and may include such a gain. It's the end of one of the lowest few hops, and others may end lower. A metal counts as bonded to O and to H within 2.65 and 2.45 Å for In and 2.65 and 2.35 Å for Nb. A bond to O is broken or made if it passes that by 0.15 Å on both sides. Coordinates are in Å from the O, the vacant site, the H or the middle of two H.", "film's_making": "The film is modelled by 6 cubic and periodic cells of 160 atoms, with no surface and no hydrogen of their own. They're fully oxidised (In at +3, Nb at +5), so no cation dopes them, and they have no carriers. A learned potential cooled each from a melt, at 30 K/ps from 1,900 to 700 K, at no pressure. Its cations began mixed at random, and cells so small can't show whether they would separate. r²SCAN relaxed the cells to zero pressure, though a cube keeps a shear stress, mostly of 1 to 2 GPa, and aged them: it put a vacancy (neutral, and +2) or a proton at each O, or a hydride beside each metal atom, relaxed, undid that and relaxed again, and kept forms that were over 0.04 eV lower with no O–O or metal–metal bond. A wider search can still find lower ones. A sputtered or ALD film isn't made so, and its structure may differ.", "known_errors": "A random sample of defects was repeated, across some tens of amorphous oxides of In or Sn with various other cations. At the same structures, 34 r²SCAN levels differed in VASP by 0.03 eV, and 70 formation energies by 0.05 (root mean squares; 2 and 4% of the gap). From each method's conduction edge, 136 levels lay on average 0.53 eV higher in r²SCAN than in the RPA with G₀W₀'s edge, and 0.38 higher in HSE06 (20 and 14% of G₀W₀'s gap). DD-PBE0's and HISS's differed from the RPA's by 2 and 4% of it (root mean squares), though their gaps are 19 and 23% wider. None of those was a one-electron level, or that of a hydroxyl's own search. At 16 sites in ten oxides with other cations than In, Ga and Zn, about 50% more starts were added to r²SCAN's search for a hydroxyl at −1. Fourteen kept their energy within 0.05 eV. One came out 0.09 eV higher, and one 0.74 lower, which lowers its level by about a third of r²SCAN's gap. The following tests are of the same methods in amorphous In–Ga–Zn oxides. At 34 sites r²SCAN's search was repeated with twice the effort and another seed. Of their 60 forms, 49 kept their energy within 0.05 eV. Seven came out lower, by up to 0.4 eV (about 30% of r²SCAN's gap), and four higher, by up to 0.75. Forms in five compositions were relaxed again in cells eight times as large, in r²SCAN at the lower cutoff and with no new search. Some bare vacancies then gave their electrons to the band, and fell by 0.4 to 1.5 eV (30% of r²SCAN's gap or more), so the small cell can hold forms that a film wouldn't. They were all three neutral ones whose filled level lay within 0.3 eV of the conduction edge, three of 13 from there to 0.7, and seven of nine at +1 within 0.6, but none of 13 deeper forms. With electrons kept at the defect, 39 levels moved by 0.05 eV (root mean square; 4% of that gap), and 81 formation energies by 0.06, but 20 others, in which more than five atoms move over 0.5 Å, by 0.18 (15%). Those tests were made before the hydroxyl was searched at −1. With about twice the starts its energy stayed within 0.05 eV at 17 of 24 sites, fell at six, by up to 0.3 eV (about 25% of r²SCAN's gap), and rose at one, by 0.4. A site then also starts from the whole cell's other minima, which lowered about one in eight, by a median of 0.3 eV and up to 1.2. Others may be missed by as much. In cells eight times as large, 20 forms with two electrons trapped beside one H were relaxed again too. Five of the nine whose filled level lay over r²SCAN's conduction edge or within 0.3 eV of it gave them to the band, but none of 11 deeper ones. With their electrons kept, their levels moved by 0.05 eV (root mean square; 3% of r²SCAN's gap). With the hydroxyl, 13 r²SCAN levels differed in VASP by 0.02 eV (2% of the gap), and 11 lay on average 0.57 eV over the RPA's, HSE06's 0.36 over, DD-PBE0's 0.04 under and HISS's 0.06 over (19, 12, 1 and 2% of G₀W₀'s gap). The correction for images puts its whole charge at the H, which by a model of two point charges lowers its level by about 0.02 eV.", "lab_check": "Nothing that this method gives for defects in this film has been checked against measurements. Against six measured amorphous oxides with Sn or Mg, HSE06's gaps were on average 31% too narrow, and HISS's and DD-PBE0's 12 and 15% off (root mean squares). What follows is of the same method in oxides of In, Ga and Zn alone. We found no measured thermodynamic level or formation energy of this defect in an amorphous film, so those and their trends with composition are unchecked. r²SCAN and HSE06 make H a shallow donor in crystalline ZnO, In₂O₃ and β-Ga₂O₃, as H or muonium is observed to be, while DD-PBE0 and HISS put its (+1/−1) level 0.3 eV under β-Ga₂O₃'s conduction edge. In dense amorphous InGaZnO₄ each method makes the lowest H⁺ stabler than the lowest H⁻ up to the conduction edge, in all eight cells, and in HSE06 no neutral atom was stable at any of 58 sites, as measured carriers and muons imply. A hydroxyl beside two trapped electrons, which was searched after that check, is stabler than the cell's lowest H⁺ at the edge in one of them in DD-PBE0 and HISS, and in none in r²SCAN or HSE06. With no bar set, H⁻'s filled level there (at the 50 or so sites where it stood out from the valence band) was on average 27% shallower in HSE06 than a measured state that grows with H but may be OH's, and 3 to 6% deeper in HISS and DD-PBE0. Five of hydrogen's harmonic wavenumbers in crystalline ZnO and In₂O₃ were 5.3% from measured ones in r²SCAN (root mean square, with the stretches' anharmonicity taken out), which just misses our bar of 5%. HSE06's gap of amorphous InGaZnO₄ is 21% under measured ones, and DD-PBE0's and HISS's are 8 to 9% over.", "cell": {"atoms": "In50 Nb10 O100", "side_Å": 12.84, "film's_density_g/cm³": 6.45}, "site": "cell 2, site 125, an O that was chosen at random, apart from its cell's others", "cell's_gap_eV": {"r²SCAN": 1.8, "HSE06": 2.79, "DD-PBE0": 3.42, "HISS": 3.69, "HSE06, relaxed": 2.84}, "calculated_static_permittivity_in_the_correction": 19.2, "charges": [{"charge": "+1", "starting_structures": "61, of which 4 went to another place or bonding", "hydrogen_is": "a hydroxyl", "hydrogen": [{"nearest_O_Å": 1.004, "next_O_Å": 1.57, "between_those_O_Å": 2.55, "nearest_O's_metals": "In at 2.19 Å (6 O), In at 2.22 Å (5 O), In at 2.29 Å (5 O)", "Bader_charge_e": 0.63}], "from_the_chosen_site_Å": 3.3, "film's_change": {"furthest_move": "O by 0.15 Å"}, "atoms_within_3.5_Å_xyz": "H 0.00 0.00 0.00; O -0.51 0.14 -0.85; O 1.10 0.08 1.13; In 1.02 0.33 -2.45; In -1.45 -1.67 -1.64; In -1.56 2.18 -0.84; In 1.93 2.18 0.30; Nb 0.63 0.37 2.97; In 2.83 -1.24 0.35; O 1.35 2.21 -1.75; O -0.38 -1.35 2.81; O 2.39 -1.19 -1.74; O -0.15 3.30 0.27; O -2.46 -2.24 0.21; O -2.91 1.64 0.66", "H's_wavenumbers_cm⁻¹": [2932, 1113, 1028], "formation_energy_eV": {"r²SCAN": -1.11, "HSE06": -0.97, "DD-PBE0": -0.67, "HISS": -0.65, "HSE06, relaxed": -0.94}, "of_which_the_images'_correction_in_r²SCAN_eV": 0.09, "to_add_for_a_free_energy_eV": {"for its H, against 0.05 bar of H₂": {"100 °C": 0.43, "250 °C": 0.56}}}, {"charge": "0", "searched_without": "any start from the hydroxyl beside trapped electrons, which with one electron may be a form too, and the lowest", "starting_structures": "2, of which 2 gave electrons to the conduction band", "no_form": "r²SCAN found none here, and the hybrids weren't tried."}, {"charge": "−1", "searched_as": "H⁻ on metal", "starting_structures": "45, of which 10 gave electrons to the conduction band and 2 went to another place or bonding", "hydrogen_is": "H on metal", "hydrogen": [{"nearest_O_Å": 2.361, "its_metals": "Nb at 1.84 Å (5 O)", "Bader_charge_e": -0.5}], "from_the_chosen_site_Å": 3.35, "film's_change": {"furthest_move": "O by 0.66 Å", "move_over_0.5_Å": "1 O"}, "atoms_within_3.5_Å_xyz": "H 0.00 0.00 0.00; Nb -1.73 0.33 0.56; O 2.23 -0.71 0.32; O -2.15 -0.29 -1.15; O -0.68 0.78 2.24; O -0.96 -1.81 1.38; In 1.54 0.79 1.80; O -1.68 2.17 0.14; In 1.07 -2.40 0.91; O 1.37 2.45 0.46; O 0.99 0.42 -2.65; In -1.01 -0.30 -2.91; In 2.40 -0.99 -1.90; In 1.96 2.16 -1.52; O 1.40 -1.11 2.83; O 1.29 -2.83 -1.26", "H's_wavenumbers_cm⁻¹": [1622, 842, 684], "highest_filled_Kohn–Sham_level_with_over_8%_on_H,_where_near_or_over_the_valence_edge_eV": {"r²SCAN": -1.34, "HSE06": -2.11, "DD-PBE0": -2.75, "HISS": -2.93, "HSE06, relaxed": -2.11}, "formation_energy_eV": {"r²SCAN": 1.38, "HSE06": 1.32, "DD-PBE0": 1.02, "HISS": 0.96, "HSE06, relaxed": 1.28}, "of_which_the_images'_correction_in_r²SCAN_eV": 0.07, "a_lower_form_one_hop_away": {"hop": "H moves among the metals", "barrier_in_r²SCAN_eV": 0.27, "formation_energy_eV": {"r²SCAN": 1.22, "HSE06": 1.07, "DD-PBE0": 0.78, "HISS": 0.69, "HSE06, relaxed": 1.06}}, "to_add_for_a_free_energy_eV": {"for its H, against 0.05 bar of H₂": {"100 °C": 0.31, "250 °C": 0.43}}}, {"charge": "−1", "searched_as": "a hydroxyl beside two trapped electrons", "starting_structures": "86, of which 48 gave electrons to the conduction band, 4 trapped their charge elsewhere in the film and 5 went to another place or bonding", "hydrogen_is": "a hydroxyl", "hydrogen": [{"nearest_O_Å": 1.022, "next_O_Å": 1.49, "between_those_O_Å": 2.51, "nearest_O's_metals": "In at 2.10 Å (4 O), In at 2.16 Å (5 O)", "Bader_charge_e": 0.62}], "trapped_electrons": {"of_the_highest_filled_level": "In with 3 O has 21% (and gains 0.64 e), In with 4 O has 15% (and gains 0.47 e)", "closest_of_those_metals": "In–In at 2.81 Å, against 3.62 in the perfect film"}, "from_the_chosen_site_Å": 3.43, "film's_change": {"furthest_move": "O by 1.55 Å", "move_over_0.5_Å": "4 O and 1 In", "bonds_broken": "4 In–O and 1 Nb–O", "bonds_made": "5 In–O"}, "atoms_within_3.5_Å_xyz": "H 0.00 0.00 0.00; O 0.30 -0.98 0.04; O -0.57 1.37 -0.15; In -0.76 -1.64 -1.64; In -0.35 -1.59 2.01; O -1.97 -0.07 1.73; In 1.12 2.49 -0.37; O -2.32 -0.05 -1.71; In -1.35 2.16 1.64; O 2.80 1.37 0.56; O 1.02 1.99 -2.43; In -1.95 2.10 -1.69; O 1.02 -0.53 3.22; O 0.72 2.77 1.89; O 2.72 -1.72 1.22; In -3.49 0.12 0.19", "H's_wavenumbers_cm⁻¹": [2604, 1300, 1031], "trapped_electrons'_Kohn–Sham_level_eV": {"r²SCAN": -0.72, "HSE06": -1.26, "DD-PBE0": -1.88, "HISS": -1.75, "HSE06, relaxed": -1.35}, "formation_energy_eV": {"r²SCAN": 0.82, "HSE06": 0.57, "DD-PBE0": 0.29, "HISS": 0.35, "HSE06, relaxed": 0.56}, "of_which_the_images'_correction_in_r²SCAN_eV": 0.04, "to_add_for_a_free_energy_eV": {"for its H, against 0.05 bar of H₂": {"100 °C": 0.42}}, "relaxed_at_+1,_in_r²SCAN_at_the_lower_cutoff": {"over_the_form_given_at_+1_eV": 2.64, "film's_furthest_atom_from_its_first_place_Å": 1.37}}], "level_(+1/−1)_from_the_conduction_edge_eV": {"r²SCAN": 0.97, "HSE06": 0.77, "DD-PBE0": 0.48, "HISS": 0.5, "HSE06, relaxed": 0.75}, "that_level_with_each_form_at_−1_eV": {"searched as H⁻ on metal": {"r²SCAN": 1.24, "HSE06": 1.14, "DD-PBE0": 0.85, "HISS": 0.8, "HSE06, relaxed": 1.11}, "searched as a hydroxyl beside two trapped electrons": {"r²SCAN": 0.97, "HSE06": 0.77, "DD-PBE0": 0.48, "HISS": 0.5, "HSE06, relaxed": 0.75}}, "that_level_with_the_lower_forms_one_hop_away_eV": {"r²SCAN": 0.97, "HSE06": 0.77, "DD-PBE0": 0.48, "HISS": 0.5, "HSE06, relaxed": 0.75}, "stable_charge_at_the_conduction_edge,_before_any_hop": {"r²SCAN": "+1", "HSE06": "+1", "DD-PBE0": "+1", "HISS": "+1", "HSE06, relaxed": "+1"}, "those_methods_agree_on_it": true, "note_on_the_runs": "A run of rough relaxations has up to four, with the time of all and the steps of the longest.", "run_times": ["rough r²SCAN relaxations of a search, in our DFT code, 57 runs (160 to 161 atoms): 86 to 1,540 s each on 4 vCPUs (AMD EPYC, Intel Xeon).", "relaxations with a learned potential, and not DFT, 2 runs (161 atoms): 7 to 10 s each on one shared H100.", "r²SCAN relaxation and single point, in our DFT code, 4 runs (160 to 161 atoms): 286 to 476 s each on 8 vCPUs (AMD EPYC, Intel Xeon).", "single points in HSE06, DD-PBE0, HISS, with the search for lower states, in our DFT code, 4 runs (160 to 161 atoms): 723 to 1,468 s each on 16 vCPUs (AMD EPYC, Intel Xeon).", "HSE06 relaxation and single point, in our DFT code, 4 runs (160 to 161 atoms): 434 to 1,062 s each on 16 vCPUs (AMD EPYC, Intel Xeon).", "r²SCAN force constants by finite differences, in our DFT code, 3 runs (161 atoms): 156 to 518 s each on 8 vCPUs (AMD EPYC, Intel Xeon).", "the molecule H₂ in each method, in our DFT code (2 atoms): 97 s on 8 vCPUs (AMD EPYC).", "single points in r²SCAN, HSE06, DD-PBE0, HISS, with the search for lower states, in our DFT code (160 atoms): 2,456 s on 32 vCPUs (AMD EPYC).", "single points in HSE06, with the search for lower states, in our DFT code (160 atoms): 43 s on one H100."]}